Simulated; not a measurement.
{"formula": "KN2SO2F5", "space_group": "P2_1/m", "property": "band gap under pressure", "method": {"name": "r²SCAN+rVV10, from cells of slightly less and more volume with the shape and atoms relaxed, at 0 K", "program": "dft", "known_error": "In our tests of r²SCAN on nine mostly stiff crystals without moments, the gap's dE/d ln V was on average 1.0 eV from the measured one and its dE/dP 7 meV per GPa, though a soft crystal's error per GPa can be many times that."}, "notes": ["Its molecules, chains or layers are only weakly bound to one another, so the modulus, and any slope per GPa, is rough.", "The remaining notes are on the crystal's structure and ground state.", "The gap in r²SCAN+rVV10 is typically 20 to 30% too narrow, by our tests."], "caution": "Some of these results are doubtful; see the notes after them.", "values": {"gap_slope_with_pressure_meV_per_GPa": -26.0, "gap_slope_with_log_volume_eV": 0.54, "least_direct_gap_slope_with_log_volume_eV": 0.01, "hydrostatic_bulk_modulus_GPa": 20.8}, "structure": {"cell": {"a": 5.091, "b": 5.287, "c": 10.544, "beta": 101.68}, "sites": [["K", "2e", 0.0386, 0.25, 0.1545], ["N", "2e", 0.297, 0.25, 0.8305], ["N", "2e", 0.515, 0.25, 0.9227], ["S", "2e", 0.3283, 0.25, 0.6729], ["O", "2e", 0.4705, 0.25, 0.0352], ["O", "2e", 0.7504, 0.25, 0.9053], ["F", "2e", 0.3313, 0.25, 0.5224], ["F", "4f", 0.0993, 0.0368, 0.643], ["F", "4f", 0.4471, 0.5318, 0.3118]], "relaxed_in": "r²SCAN+rVV10", "starting_structure": "a measured one from the Crystallography Open Database"}, "ground_state": {"method": "r²SCAN+rVV10", "program": "dft", "energy_above_hull_meV_per_atom": 296, "band_gap_eV": 4.13, "magnetic_order": "none"}, "notes_on_the_results": {"notes": ["With 2% less and more volume (steps of 0.02 in ln V), and the shape and atoms relaxed, the pressure changes by +0.45 and −0.38 GPa, which is a bulk modulus of 20.8 GPa. Each 1% of volume changes a by 0.38%, b by 0.41% and c by 0.21%, and the angles too.", "The r²SCAN+rVV10 gap changes by −11 meV when squeezed and by +11 meV when stretched, so dE/d ln V is 0.54 eV and dE/dP is −26.0 meV per GPa.", "The least direct gap changes by 0 meV when squeezed and by 0 meV when stretched, so its dE/d ln V is 0.01 eV and its dE/dP is −0.4 meV per GPa.", "Its elastic constants didn't settle whether the structure is mechanically stable, and these results are for it with its symmetry kept.", "A slope of under 1 eV in the volume is within the method's error, so even its sign is unsure."]}, "run_times": {"this_property": ["r²SCAN+rVV10 relaxation in a fixed cell, 9 runs (22 atoms, 144 k-points): from 12 s (2 steps) to 35 s (7 steps) on 16 vCPUs (AMD EPYC), summing to 3.5 min.", "r²SCAN+rVV10 single point with band energies, 3 runs (22 atoms, bands at 64 k-points): from 9 s (40 k-points) to 13 s (36 k-points) on 16 vCPUs (AMD EPYC), summing to 32 s.", "Together these used 65 vCPU-minutes."]}}